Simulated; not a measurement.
{"formula": "Sr3Th2HfP6", "space_group": "C2/m", "property": "band gap", "method": {"name": "HSE06, without phonons or spin–orbit coupling, but for the values that name the coupling", "program": "dft", "known_error": "In our tests on 27 semiconductors to which it gave under 1 eV, HSE06 missed the measured gap by 0.2 eV on average."}, "notes": ["The change that spin–orbit coupling makes to the gap is from HSE06 made self-consistent with it.", "In our tests on 16 gaps under 4 eV, HSE06 with the coupling was 0.2 eV narrower than measured on average, and it can be 1 eV narrower in an ionic crystal.", "Coordinates of k are in the reciprocal axes of the conventional cell."], "values": {"band_gap_eV": 0.53, "gap_type": "indirect", "valence_top_at": "Γ", "conduction_bottom_at": "zone-boundary point k = (0, 1, 0)", "least_direct_gap_eV": 1.04, "least_direct_gap_at": "zone-boundary point k = (0.5, 0.5, −0.5)", "band_gap_with_spin_orbit_eV": 0.46, "least_direct_gap_with_spin_orbit_eV": 0.92}, "structure": {"cell": {"a": 7.172, "b": 12.425, "c": 7.361, "beta": 109.02}, "sites": [["Sr", "2a", 0, 0, 0], ["Sr", "4g", 0, 0.3313, 0], ["Th", "4h", 0, 0.1663, 0.5], ["Hf", "2d", 0, 0.5, 0.5], ["P", "4i", 0.258, 0, 0.7191], ["P", "8j", 0.2308, 0.3421, 0.719]], "relaxed_in": "r²SCAN+rVV10", "starting_structure": "a calculated one from the Alexandria database"}, "ground_state": {"method": "r²SCAN+rVV10", "program": "dft", "energy_above_hull_meV_per_atom": 30, "band_gap_eV": 0.35, "band_gap_with_spin_orbit_eV": 0.29, "magnetic_order": "none"}, "run_times": {"this_property": ["HSE06 single point with band energies, 2 runs (12 atoms, bands at 2 k-points): 9 s (18 k-points) and 22 s (4×4×4 k-mesh) on 16 vCPUs (AMD EPYC).", "HSE06+SOC single point with band energies (12 atoms, 18 k-points, bands at 2 k-points): 72 s on 16 vCPUs (AMD EPYC).", "Together these used 27 vCPU-minutes."]}}